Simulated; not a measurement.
{"property": "core-level binding energies and their shifts (XPS)", "surface": "amorphous SiO₂ with 4.1 OH per nm²", "species": "MeSO3H (methanesulfonic acid), adsorbed whole. No atom of it is within bonding distance of the surface. It donates 1 hydrogen bond and accepts 2 hydrogen bonds.", "structure_from": "r²SCAN+rVV10 in our DFT code relaxed it, after a search with a learned potential. It's the lowest structure found in which the adsorbate stays whole, and its reactions, which may lead lower, weren't searched for. In that functional it lies at -1.20 eV from the clean slab and the free adsorbate.", "series": ["Core levels after adsorption of MeSO3H on hydroxylated amorphous oxides, changing the oxide", "Core levels after adsorption of MeSO3H on the metals, nitrides and oxides that meet in selective deposition, changing the surface", "Core levels after adsorption of MeSO3H on amorphous SiO₂, changing how the surface is ended"], "slab": "The slab was cut from a glass that the learned potential PET-MAD-S 1.6 quenched from the melt, and that r²SCAN+rVV10 relaxed to zero stress. Its lower part is held, and the cut bonds there are capped with H or OH. That potential chose which silanols to condense, and annealed the top, and r²SCAN+rVV10 then chose among several forms. Here its cell has 63 O, 29 Si, 16 H, C and S in all, on 1.45 nm², which makes 0.69 of the added species per nm². This is one patch of 1.5 nm² of one glass, whose sites differ from each other and from other patches'. It has strained small rings, and hollows about 5 Å deep. The clean face is metastable, as a rearranged form of a slab of 101 atoms lies about 1.6 eV lower in r²SCAN+rVV10.", "definition": "A binding energy is the energy that takes one electron out of that atom's core shell, with the other electrons relaxed and the nuclei held, as in the main line of an X-ray photoelectron spectrum (XPS). It counts from the clean face's vacuum level, with the substrate's own lines held where they are on the clean face, as spectra are aligned in practice. A measured spectrum counts from the sample's Fermi level, and so lies several eV lower, so it's the distances between the lines here, the substrate's included, that compare with one. A shift is this line less the other, so that a positive one is a higher binding energy. Its initial-state part is the change in the depth of the shell's Kohn–Sham level without a hole, and its final-state part is the rest, which is negative where the hole is better screened. Satellites, multiplets and vibrations are left out.", "method": "Plane-wave PAW DFT in VASP 6.6.1, in r²SCAN, HSE06 and PBEsol, all on that one structure, with a cutoff of 450 eV, real-space projectors, Gaussian smearing of 0.05 eV, the Γ point, and the Coulomb kernel cut off across the vacuum. The PAW files are O, Si_GW, H, C and S_GW. Each energy is the difference of two self-consistent total energies, with and without the hole (ΔSCF). The hole is spherical and has no spin, and the rest of the core is frozen. The runs have no spin. The electron leaves the slab. Our own classical correction turns the thin slab, with a hole in every cell, into a thick solid with one hole. It treats the hole as a charge in a layered dielectric (after Komsa and Pasquarello, Phys. Rev. Lett. 110, 095505, 2013), whose permittivity is the slab's own answer to a field in r²SCAN. With a hole the bands' fillings are held, with few or no empty bands, so VASP's warnings of too few bands and of their order are expected. The energy is minimised until a step gains under 3 meV, or for at most 16 steps (twice, if those still gain over 30), in PBEsol from the ground state's orbitals, and then in each other functional from the last one's. That aims at the state which grows out of the ground state, though where the hole pulls an empty level down, electrons can drift into it. Charges are Bader's, from critic2, and count the hole's own. They're only a rough guide to a shift, since a hole makes its atom's basin swell, and the border between two atoms of one element moves easily. So a species' gain of Bader electrons overstates what the hole draws from the slab, most of all where its atom is bonded to the surface. A bond here is a distance within about 0.4 Å of the sum of two covalent radii.", "scale": "The calculation gives only differences, so each functional is made to match one measured line of each element, which no shift depends on: S 2p3/2 at 170.2 eV in H2S gas (as given by Jolly, 1980); O 1s at 539.9 eV in H2O gas (as given by Ozaki et al., 2016); C 1s at 290.84 eV in CH4 gas (as given by Wang and Chong, 2025); Si 2p3/2 at 107.1 eV in SiH4 gas (our estimate from the 107.3 eV that Ozaki et al., 2016 give for Si 2p, which we take for the doublet's centre).", "known_errors": "Our lab check was on OH, water and small molecules on oxides, half of them on TiO₂. r²SCAN missed 14 measured shifts between two lines of one element in one sample by 0.30 eV on average, or 11% of their mean size (HSE06 by 0.31 eV and PBEsol by 0.29 eV), and by 1.1 at most, and had the right sign in 14 of the 14 of 0.2 eV or more. It missed 4 distances between lines of unlike elements by 0.34 eV on average, or 0.16% (HSE06 by 0.26 eV and PBEsol by 0.53 eV), and by 0.5 at most. That met our own marks. It had no case like this one, with such a species on this sort of substrate, so these values' errors may be larger. On the molecules by which we chose the PAW files, r²SCAN's shifts differed on average from those of all-electron PySCF, whose whole core relaxes, by 0.29 eV for S (6%; 6 molecules; 0.05 eV in the final-state part alone), 0.03 eV for O (2%; 8 molecules; 0.05 eV in the final-state part alone), 0.05 eV for C (1%; 10 molecules; 0.03 eV in the final-state part alone) and 0.18 eV for Si (7%; 6 molecules; 0.11 eV in the final-state part alone). In tests on a few insulators and semiconductors, a line moved by 0.03 eV on average and 0.16 at most with the holes twice as far apart, at the same coverage (21 holes, in PBEsol); by 0.03 eV on average and 0.10 at most with a thicker slab (9 holes, in PBEsol); by 0.01 eV on average and 0.08 at most with a finer k-mesh (15 holes, in PBEsol); by 0.03 eV on average and 0.13 at most with a cutoff of 600 eV and exact projectors (9 holes, in r²SCAN). Between our thin slabs of one compound, the distance of the substrate's own lines from each other varies by up to about 0.4 eV (0.7 in SrTiO₃). No shift of a surface species from a free molecule was checked against measurements, and such a one also has the error of the face's vacuum level. The lines are for this coverage, and include the field of the species in the other cells. In three PBEsol tests outside metals, a quarter of the coverage moved a line by 0.14 to 0.37 eV, or 14 to 27% of the species' change to the vacuum level. A line also depends on its structure: bonds 0.02 Å shorter moved one molecule's Hf 4f by 0.22 eV.", "substrate": {"about": "Its own lines are of a hole on one atom near the clean slab's middle, which is only 5 Å under its outermost atoms, moved by their initial-state shifts to the mean of that element's atoms there.", "binding_energy_eV": {"Si 2p3/2": {"r²SCAN": 108.86, "HSE06": 108.91, "PBEsol": 108.59}, "O 1s": {"r²SCAN": 538.2, "HSE06": 538.17, "PBEsol": 538.16}}, "standard_deviation_of_those_atoms'_levels_in_r²SCAN_eV": {"Si": 0.18, "O": 0.16}, "electronic_permittivity_in_the_slab's_middle_in_r²SCAN": 2.3, "change_of_the_vacuum_level_from_the_clean_face's_in_r²SCAN_eV": 0.32}, "lines": [{"line": "S 2p3/2", "atom": "S1", "which_is": "S in MeSO3H (which has no bond to the surface), bonded to 3 O and C", "atoms_like_it_with_itself": 1, "bond_lengths_ang": {"O": [1.43, 1.44, 1.56], "C": [1.76]}, "height_over_the_clean_face's_outermost_heavy_atom_ang": -0.6, "binding_energy_eV": {"r²SCAN": 174.3, "HSE06": 174.5, "PBEsol": 173.92}, "shifts": [{"from": "free MeSO3H's S bonded to 3 O and C", "eV": {"r²SCAN": -0.56, "HSE06": -0.57, "PBEsol": -0.63}, "initial-state_part_in_r²SCAN_eV": 0.36, "final-state_part_in_r²SCAN_eV": -0.92}], "in_r²SCAN": {"bader_charge_without_and_with_the_hole_e": [3.18, 2.34], "species'_gain_of_bader_electrons_with_the_hole": 0.09, "correction_for_the_hole's_images_already_included_eV": 2.26}}, {"line": "O 1s", "atom": "O2", "which_is": "O in MeSO3H (which has no bond to the surface), bonded to S", "atoms_like_it_with_itself": 2, "bond_lengths_ang": {"S": [1.44]}, "hydrogen_bonds": ["accepted from O, 1.83 Å from the H"], "height_over_the_clean_face's_outermost_heavy_atom_ang": -0.2, "binding_energy_eV": {"r²SCAN": 537.82, "HSE06": 537.82, "PBEsol": 537.84}, "shifts": [{"from": "the substrate's own line", "eV": {"r²SCAN": -0.38, "HSE06": -0.35, "PBEsol": -0.33}, "initial-state_part_in_r²SCAN_eV": -0.43, "final-state_part_in_r²SCAN_eV": 0.05}, {"from": "free MeSO3H's O bonded to S", "eV": {"r²SCAN": -0.62, "HSE06": -0.63, "PBEsol": -0.68}, "initial-state_part_in_r²SCAN_eV": 0.32, "final-state_part_in_r²SCAN_eV": -0.94}], "in_r²SCAN": {"bader_charge_without_and_with_the_hole_e": [-1.33, -0.74], "species'_gain_of_bader_electrons_with_the_hole": 0.09, "correction_for_the_hole's_images_already_included_eV": 2.28}}, {"line": "C 1s", "atom": "C3", "which_is": "C in MeSO3H (which has no bond to the surface), bonded to 3 H and S", "atoms_like_it_with_itself": 1, "bond_lengths_ang": {"H": [1.09, 1.09, 1.09], "S": [1.76]}, "height_over_the_clean_face's_outermost_heavy_atom_ang": -2.3, "binding_energy_eV": {"r²SCAN": 290.91, "HSE06": 291.0, "PBEsol": 290.82}, "shifts": [{"from": "free MeSO3H's C bonded to 3 H and S", "eV": {"r²SCAN": -1.22, "HSE06": -1.21, "PBEsol": -1.28}, "initial-state_part_in_r²SCAN_eV": -0.16, "final-state_part_in_r²SCAN_eV": -1.06}], "in_r²SCAN": {"bader_charge_without_and_with_the_hole_e": [-0.17, -1.21], "species'_gain_of_bader_electrons_with_the_hole": 0.09, "correction_for_the_hole's_images_already_included_eV": 2.16}}, {"line": "O 1s", "atom": "O4", "which_is": "O in MeSO3H (which has no bond to the surface), bonded to H and S", "atoms_like_it_with_itself": 1, "bond_lengths_ang": {"H": [1.0], "S": [1.56]}, "hydrogen_bonds": ["donated to O, 1.73 Å from the H"], "height_over_the_clean_face's_outermost_heavy_atom_ang": 0.2, "binding_energy_eV": {"r²SCAN": 539.14, "HSE06": 539.17, "PBEsol": 539.05}, "shifts": [{"from": "the substrate's own line", "eV": {"r²SCAN": 0.94, "HSE06": 1.0, "PBEsol": 0.88}, "initial-state_part_in_r²SCAN_eV": 0.71, "final-state_part_in_r²SCAN_eV": 0.23}, {"from": "free MeSO3H's O bonded to H and S", "eV": {"r²SCAN": -1.16, "HSE06": -1.15, "PBEsol": -1.21}, "initial-state_part_in_r²SCAN_eV": -0.17, "final-state_part_in_r²SCAN_eV": -0.99}], "in_r²SCAN": {"bader_charge_without_and_with_the_hole_e": [-1.33, -0.79], "species'_gain_of_bader_electrons_with_the_hole": 0.11, "correction_for_the_hole's_images_already_included_eV": 2.3}}], "agreement_of_the_functionals": {"shifts_whose_sign_they_agree_on": 6, "shifts_whose_sign_they_disagree_on": 0, "their_mean_span": "0.07 eV, or 9% of the shifts' mean size"}, "clean_face's_top_atoms'_binding_energies_in_r²SCAN_eV": ["O bonded to H and Si, 0.0 Å deep: 537.80", "O bonded to H and Si, 0.4 Å deep: 538.92", "O bonded to 2 Si, 2.8 Å deep: 538.15"], "structure": {"about": "In Å, with z along the outward normal. The atoms with lines are numbered, and the rest of the species and the slab's nearest atoms follow.", "cell_ang": [[12.048, 0.0, 0.0], [-0.184, 12.041, 0.0], [0.0, 0.0, 21.0]], "atoms": ["S1 0.00 0.00 0.00", "O2 0.81 1.12 0.42", "C3 0.44 -0.38 -1.66", "O4 0.40 -1.29 0.79", "O -1.42 0.11 0.13", "H 1.52 -0.54 -1.69", "H 0.18 0.48 -2.27", "H -0.09 -1.27 -1.98", "H 1.38 -1.48 0.76", "O 3.06 -1.82 0.54", "H 2.61 1.20 0.11", "H -3.38 0.20 0.33", "H 3.39 -0.90 0.51", "O 3.17 -1.94 -2.10", "O 0.19 2.28 -3.96", "O -2.27 -0.15 -2.95", "O 3.50 0.81 0.11", "O -1.97 -2.81 -3.35", "Si 3.42 -2.79 -0.72", "O -4.31 0.41 0.19", "O 2.28 -3.93 -0.66", "O -2.01 2.47 -1.90", "O 4.05 1.17 -2.48", "Si -2.79 1.40 -2.86", "Si -2.64 -1.43 -3.91", "Si 3.69 -2.32 -3.58", "Si -1.07 2.27 -4.99", "Si 4.66 0.87 -1.01", "Si 1.05 3.65 -3.63"]}, "run_times": ["the ground state of a slab in VASP, in PBEsol and then r²SCAN and then HSE06, with its answer to a field (110 atoms): 703 s on 16 vCPUs (Intel Xeon).", "a core hole of a slab in VASP, in PBEsol and then r²SCAN and then HSE06, 4 runs (110 atoms): 463 to 697 s each on 16 vCPUs (AMD EPYC)."]}